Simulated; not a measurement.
{"fragment": "CHNH2", "formula": "CH3N", "face": "W(110)", "about": "Part of a network of reactions for the thermal atomic layer deposition of W on itself. The slab was cut from the crystal at rev-vdW-DF2's lattice (a = 3.172 Å), and is 6.7 Å thick, with its lowest 50% of atoms held. In rev-vdW-DF2's tests of this slab with Cl, CO and an adatom, a finer k-mesh than the energies' moved an energy of adsorption by up to 0.04 eV (2.1%), a wider cell (where the site was the same) by 0.010 eV (0.5%), and more held layers by 0.02 eV (0.8%), where the percentages are of those energies' mean size.", "method": "Plane-wave PAW DFT. rev-vdW-DF2 made the structures and vibrations, from starts that learned potentials proposed, and r²SCAN+rVV10, optB88-vdW and RPBE are single points on those structures. optB88-vdW is close kin to rev-vdW-DF2, so their agreement shows little, and RPBE has no dispersion, so it binds large fragments too weakly. A star marks what is adsorbed. Each fragment is alone in its cell on a clean face, where a film that grows is crowded and rough. Energies are electronic, with no zero-point energy unless they say so. The slab is W64, with its lowest 32 atoms held, in a cell of 1.14 nm² by 22.5 Å, with a dipole correction. Its k-mesh is 3×3 for structures and 3×3 for energies, which are extrapolated from a Gaussian smearing of 0.2 eV. Each energy had a search for lower electronic states. rev-vdW-DF2's also tested for a magnet, and the other methods have spin only where it found one. Free molecules and solids were relaxed in rev-vdW-DF2 too, in cells and meshes of their own, and each method has one cutoff for them and the slab. Atoms count as bonded within 1.22 times the sum of their covalent radii plus 0.1 Å, and hollows of different stacking aren't told apart. Wavenumbers are with the slab held still, so by the reduced mass the stretch of a bond to one of its atoms is too low, by up to about half where that atom is much the lighter.", "search": "The learned potential PET-MAD relaxed 40 starts, which were made by docking it at random sites. It then tried 16 changes to the lowest. Another learned potential relaxed 96 more starts. DFT relaxed 3 of the proposed structures.", "known_errors": ["Against 9 binding energies of H, O and small molecules on Ru, Rh and Ir, derived from measurements, the mean absolute error was 0.33 eV (29% of the mean size) in rev-vdW-DF2, 0.49 (43%) in r²SCAN+rVV10, 0.33 (29%) in optB88-vdW and 0.29 (25%) in RPBE. In rev-vdW-DF2, all of them were too strong. RPBE's error is mostly that of NH₃ and two alkanes, which it binds too weakly or not at all. In rev-vdW-DF2, 7 differences between them of over 0.2 eV (0.61 on average) were 25% off, and 100% had the right sign. So rev-vdW-DF2 missed our pass mark (0.2 eV and 25%, with differences under 50% off and 85% right in sign). Trends between faces are barely tested. No measured case had a halogen, a precursor or a large ligand, or was on Mo or a compound.", "A random 75 early fragments were searched again, about three times as hard and from another seed. In rev-vdW-DF2 that found a state over 0.1 eV lower (3% of a mean formation energy) in 6 of them, by at most 0.8 eV. The larger ones among them had had about 50 to 65 starts on PET-MAD, where later ones have 112."], "formation_energy_eV": {"reaction": "CH4(g) + NH3(g) → CHNH2* + 2 H2(g)", "rev-vdW-DF2": 0.07, "r²SCAN+rVV10": 0.03, "optB88-vdW": 0.16, "RPBE": 0.92, "range": "0.89 eV, 302% of their mean size (0.13 eV without RPBE)", "signs": "too near zero to tell"}, "in_rev-vdW-DF2": {"bonded": "C to 3 W; H to 1 W; N to 1 W", "bonds_to_the_slab_Å": {"C1–W(s)": [2.13, 2.24, 2.37], "H2–W(s)": [2.13], "N3–W(s)": [2.22]}, "own_bonds_Å": {"C1–H2": 1.15, "C1–N3": 1.47, "N3–H4": 1.02, "N3–H5": 1.03}, "bader_charge_e": -0.72, "bader_charges_e": {"C1": -0.44, "H2": -0.0, "N3": -1.06, "H4": 0.39, "H5": 0.39}, "work_function_eV": {"clean": 5.02, "with_it": 4.37}, "d_band_centre_of_the_bonded_atoms_when_clean_eV": 0.0, "largest_move_of_a_slab_atom_Å": 0.1, "wavenumbers_cm-1": "168 236 351 389 442 602 632 859 1018 1060 1218 1548 2467 3321 3419", "poses_and_their_eV_above_it_on_the_structures_mesh": [["C to 3 W; H to 1 W; N to 1 W", 0.0], ["C to 3 W; H to 1 W; N to 1 W", 0.03], ["C to 3 W; N to 1 W", 0.08]], "structure_Å": "C1 0.00 0.00 1.53; H2 -0.76 0.71 2.02; N3 -0.08 -1.29 2.22; H4 0.79 -1.60 2.66; H5 -0.87 -1.40 2.86; W(s) -0.45 -1.83 0.10; W(s) -1.44 0.78 0.01; W(s) 1.38 0.72 0.09"}, "run_times": ["a search for a fragment's poses with the learned potential PET-MAD (69 atoms): 111 s on 16 vCPUs (AMD EPYC).", "relaxations with a learned potential, and not DFT (69 atoms): 4 s on one shared H100.", "rev-vdW-DF2 relaxation of a slab, 4 runs (64 to 69 atoms): 78 to 396 s each on 16 vCPUs (AMD EPYC, Intel Xeon).", "rev-vdW-DF2 single point on a slab, with a search for lower electronic states, 3 runs (64 to 69 atoms): 35 to 449 s each on 16 vCPUs (AMD EPYC, Intel Xeon).", "r²SCAN+rVV10 single point on a slab, with a search for lower electronic states, 2 runs (64 to 69 atoms): 145 to 196 s each on 16 vCPUs (AMD EPYC, Intel Xeon).", "optB88-vdW single point on a slab, with a search for lower electronic states, 2 runs (64 to 69 atoms): 45 to 75 s each on 16 vCPUs (AMD EPYC).", "RPBE single point on a slab, with a search for lower electronic states, 2 runs (64 to 69 atoms): 36 to 49 s each on 16 vCPUs (AMD EPYC).", "rev-vdW-DF2 force constants of an adsorbate by finite differences in the DFT code (69 atoms): 1,279 s on 16 vCPUs (Intel Xeon)."]}